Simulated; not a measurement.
{"formula": "Rb3La2CeO6", "space_group": "C2/m", "property": "band gap", "method": {"name": "HSE06, without phonons or spin–orbit coupling", "program": "dft", "known_error": "We have no test on such magnets, and in our tests on 44 magnetic insulators of 3d metals HSE06 missed the measured gap by 0.7 eV on average."}, "notes": ["Coordinates of k are in the reciprocal axes of the conventional cell.", "The remaining notes are on the crystal's structure and ground state.", "r²SCAN+U can choose the wrong magnetic order, or give one to a crystal that really has none."], "caution": "The crystal's structure or ground state is in some doubt; see the notes after the results.", "structure": {"cell": {"a": 6.442, "b": 11.158, "c": 6.877, "beta": 108.19}, "sites": [["Rb", "2a", 0, 0, 0], ["Rb", "4g", 0, 0.3341, 0], ["La", "4h", 0, 0.1667, 0.5], ["Ce", "2d", 0, 0.5, 0.5], ["O", "4i", 0.2307, 0, 0.682], ["O", "8j", 0.2256, 0.3351, 0.6821]], "relaxed_in": "r²SCAN+U (U = 1 eV on Ce)", "starting_structure": "a calculated one from the Alexandria database"}, "values": {"band_gap_eV": 2.43, "gap_type": "direct", "valence_top_at": "zone-boundary point k = (0, 1, 0)", "conduction_bottom_at": "zone-boundary point k = (0, 1, 0)", "least_direct_gap_eV": 2.43, "sizes_of_the_largest_moments_within_atomic_spheres_μB": {"Ce": 0.94}}, "ground_state": {"method": "r²SCAN+U", "program": "dft", "energy_above_hull_meV_per_atom": 0, "band_gap_eV": 1.01, "magnetic_order": "ferromagnetic", "kind_of_order_is_decided_in_this_method": false}, "notes_on_the_results": {"notes": ["Both edges belong to the majority spin.", "The valence bands are as high at Γ, to within 0.01 eV.", "The remaining notes are on the crystal's structure and ground state.", "The magnetic order is undecided, since the lowest states are too close to rank with confidence."]}, "run_times": {"this_property": ["HSE06 single point with band energies (12 atoms, 36 k-points, bands at 3 k-points, spin-polarised): 91 s on 16 vCPUs (AMD EPYC)."]}}